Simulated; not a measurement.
{"formula": "TiPdPtZn", "space_group": "I-4m2", "property": "plasma frequency and Fermi velocity", "method": {"name": "r²SCAN", "program": "The DFT code and BoltzTraP2 26.3.1", "known_error": "In our tests on 28 metals, its plasma frequencies missed the measured ones by 13% in the median and were mostly too high, most of all in the magnets Fe and FeSn, at 1.7 and 2.6 times the measured."}, "notes": ["BoltzTraP2 interpolated the bands from 851 irreducible k-points. The sums over the Fermi surface are at 300 K, without spin–orbit coupling. The plasma frequency is Drude's, unscreened. All electrons are taken to have one mean free path λ, which isn't calculated. Correlations that make electrons heavier are left out."], "values": {"plasma_frequency_eV": 1.53, "rms_fermi_velocity_1e5_m_per_s": 2.93, "resistivity_times_mean_free_path_1e-16_ohm_m2": 74.4, "lowest_plasma_frequency_eV": 1.25, "highest_plasma_frequency_eV": 1.65, "resistivity_times_mean_free_path_along_best_axis_1e-16_ohm_m2": 69.1, "resistivity_times_mean_free_path_along_worst_axis_1e-16_ohm_m2": 87.6}, "structure": {"cell": {"a": 3.972, "c": 7.402}, "sites": [["Ti", "2a", 0, 0, 0], ["Pd", "2c", 0, 0.5, 0.25], ["Pt", "2d", 0, 0.5, 0.75], ["Zn", "2b", 0, 0, 0.5]], "relaxed_in": "r²SCAN", "starting_structure": "a calculated one from the Alexandria database"}, "ground_state": {"method": "r²SCAN", "program": "dft", "energy_above_hull_meV_per_atom": 16, "magnetic_order": "none"}, "notes_on_the_results": {"notes": ["The plasma frequency is 1.65 eV in the ab plane and 1.25 along c, with a root mean square of 1.53. On their own k-mesh, these sums have 0.15 states per eV and atom at the Fermi level.", "The resistivity times λ is 69.1 × 10⁻¹⁶ Ω m² in the ab plane and 87.6 along c, with a harmonic mean of 74.4.", "The remaining notes are on the crystal's structure and ground state.", "Spin–orbit coupling takes the ground state's density of states at the Fermi level from 0.20 to 0.16 per eV per atom."]}, "run_times": {"this_property": ["r²SCAN single point with band energies, 5 runs (4 atoms, 800 k-points): from 15 s (bands at 163 k-points) to 24 s (bands at 851 k-points) on 4 vCPUs (AMD EPYC), summing to 1.7 min.", "BoltzTraP2, band interpolation and Boltzmann transport, 3 runs (4 atoms, 4 bands): from 5 s (163 irreducible k-points) to 8 s (851 irreducible k-points) on 4 vCPUs (AMD EPYC), summing to 18 s.", "Together these used 7.9 vCPU-minutes."]}}